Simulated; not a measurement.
{"formula": "KPdF3", "space_group": "Pm-3m", "property": "orbital make-up of the electronic states", "method": {"name": "r²SCAN, with Löwdin's projections of the states", "program": "our DFT code", "known_error": "In our tests on 61 crystals, our DFT code and VASP agreed within 0.05 eV on a centre and 1 point on a share nine times in ten, but another choice of orbitals often changes a share by 10 to 60% of itself, and typically moves a centre by 0.1 eV, or by 0.3 for an early metal's d and 0.7 for a metal's p."}, "notes": ["Our DFT code projects the states on free atoms' orbitals, made orthogonal by Löwdin's method, and our own script averages over energy, so counts and shares are approximate.", "A shell's centre is the mean energy of the middle 80% of its filled states, over all its element's atoms, and its marks are the means around their 10% and 90% points. Its count includes its share of the bonds, so a formally empty shell has one too.", "What a shell has below the lowest energy that is counted, as in the 2s bands of N, O and F, is left out, so its count can be short.", "Energies are from the valence-band top, and states are counted down to −12 eV, or −17 for K 3p. A shell may have gaps between its marks, so its centre is a mean and needn't be a level. Weight in a distant band can pull a mark far out, and the centre too.", "The shares of the highest filled and the lowest empty state are means over any states that are degenerate with them. Those within 0.3 eV can differ, since a flatter band nearby can outweigh that state.", "The rest of the states lies in shells that aren't named, such as most elements' outer s, or in no orbital, as between the atoms. Most metals' empty p shells aren't projected on, so their neighbours' counts and shares take in part of that weight.", "The remaining notes are on the crystal's structure and ground state.", "A real form can lie above another if it is made at high pressure or temperature. DFT can also misrank two forms, as r²SCAN puts rutile above anatase, and hcp Co above bcc.", "r²SCAN can choose the wrong magnetic order, or give one to a crystal that really has none."], "caution": "The crystal's structure or ground state is in some doubt; see the notes after the results.", "values": {"filled_shells": {"K 3p": {"electrons_per_atom": 6.0, "centre_eV": -12.35, "lower_mark_eV": -12.4, "upper_mark_eV": -12.3}, "Pd 4d": {"electrons_per_atom": 8.3, "centre_eV": -1.63, "lower_mark_eV": -5.3, "upper_mark_eV": -0.4}, "F 2p": {"electrons_per_atom": 5.7, "centre_eV": -4.03, "lower_mark_eV": -5.6, "upper_mark_eV": -1.9}}, "shares_within_0.3_eV_of_the_valence_band_top_percent": {"Pd 4d": 64, "F 2p": 31, "the rest": 5}, "shares_within_0.3_eV_of_the_conduction_band_bottom_percent": {"Pd 4d": 76, "F 2p": 16, "the rest": 8}, "shares_of_the_highest_filled_state_percent": {"Pd 4d": 61, "F 2p": 36, "the rest": 4}, "shares_of_the_lowest_empty_state_percent": {"Pd 4d": 76, "F 2p": 12, "the rest": 12}}, "structure": {"cell": {"a": 4.265}, "sites": [["K", "1a", 0, 0, 0], ["Pd", "1b", 0.5, 0.5, 0.5], ["F", "3c", 0, 0.5, 0.5]], "relaxed_in": "r²SCAN", "starting_structure": "a calculated one from the Materials Project"}, "ground_state": {"method": "r²SCAN", "program": "our DFT code", "energy_above_hull_meV_per_atom": 7, "magnetic_order": "antiferromagnetic"}, "notes_on_the_results": {"notes": ["The highest energy at which K 3p holds most of the states is −12.26 eV, and the next band begins 5.85 eV above that.", "The remaining notes are on the crystal's structure and ground state.", "The crystal lies 7 meV per atom above another structure of this formula, one from our own calculations in space group Pnma.", "Without a U, the gap in r²SCAN of a compound with moments on an open d shell can be several times too narrow."]}, "run_times": {"this_property": ["Our DFT code, r²SCAN single point with density of states (10 atoms, 5×5×5 k-mesh, 11×11×11 k-mesh for the density of states, spin-polarised): 8 s on 16 vCPUs (AMD EPYC)."]}}